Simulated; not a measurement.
{"formula": "Ag2PdF7", "space_group": "C2/c", "property": "relaxed structure and formation energy", "method": {"name": "r²SCAN", "program": "dft", "known_error": "On oxides and halides in our tests, it missed measured formation enthalpies by 0.07 eV per atom and volumes by 1% on average. Its competing phases and elements may have used any of our builds. Put on one zero, their energies agreed within 0.13 meV per atom in nine of ten, but about one magnetic run in fifty ended in another state."}, "notes": ["The hull is built from a list of measured and predicted phases of these elements, in the same method. Most of those were relaxed by a learned potential and then loosely by DFT, which in a few left the potential's cell as it was.", "In our tests the cohesive energies of 22 transition metals missed by 0.4 eV per atom on average, and a compound carries its elements' errors in proportion.", "A label such as F1 counts that element's sites, in the structure's order.", "The formation energy is relative to fcc Ag, fcc Pd (ferromagnetic in r²SCAN, unlike the real metal; the moments lower that metal by about 10 meV per Pd atom) and F₂ molecules.", "Our list of phases has no other structure of this formula, so none was compared.", "r²SCAN can choose the wrong magnetic order, or give one to a crystal that really has none."], "caution": "Some of these results are doubtful; see the notes after them.", "structure": {"cell": {"a": 10.653, "b": 7.364, "c": 9.166, "beta": 121.81}, "sites": [["Ag", "8f", 0.1642, 0.1305, 0.2032], ["Pd", "4e", 0, 0.6798, 0.25], ["F", "4e", 0, 0.1836, 0.25], ["F", "8f", 0.0294, 0.3152, 0.9753], ["F", "8f", 0.1562, 0.1454, 0.8159], ["F", "8f", 0.1572, 0.4945, 0.8162]], "relaxed_in": "r²SCAN", "before_relaxation": {"source": "a calculated one from the Alexandria database", "space_group": "C2/c", "cell": {"a": 10.757, "b": 7.628, "c": 9.775, "beta": 120.39}, "sites": [["Ag", "8f", 0.1621, 0.1536, 0.2023], ["Pd", "4e", 0, 0.7102, 0.25], ["F", "4e", 0, 0.2153, 0.25], ["F", "8f", 0.0252, 0.2882, 0.9634], ["F", "8f", 0.1562, 0.118, 0.8095], ["F", "8f", 0.1565, 0.462, 0.8109]]}}, "values": {"formation_energy_eV_per_atom": -1.351, "energy_above_hull_meV_per_atom": 63, "cohesive_energy_eV_per_atom": 2.95, "band_gap_eV": 0.52, "gap_is_direct": false, "least_direct_gap_eV": 0.67, "density_g_per_cm3": 4.95, "volume_Å3_per_atom": 15.28, "magnetic_order": "ferromagnetic", "kind_of_order_is_decided_in_this_method": false, "net_moment_μB_per_formula_unit": 1.0, "dimensions_of_bonding": 3, "is_polar": false, "nearest_neighbours_Å": {"Pd–F": 1.92, "Ag–F": 2.05}, "neighbours": {"Ag": "5 F (4 at 2.05 to 2.30 and 1 at 2.60 Å) [1 more F at 2.96 Å]", "Pd": "6 F (2 at 1.92, 2 at 1.93 and 2 at 1.94 Å) [PdF₆ octahedron, angles 83 to 97°]", "F1": "2 Ag at 2.05 Å (158° apart)", "F2": "1 Pd at 1.92 Å and 1 Ag at 2.26 Å (Pd–F–Ag 132°)", "F3": "1 Pd at 1.93 Å and 2 Ag at 2.30 and 2.60 Å", "F4": "1 Pd at 1.94 Å and 1 Ag at 2.20 Å (Pd–F–Ag 110°)"}, "shortest_distances_of_other_pairs_Å": {"Ag–Pd": 3.39, "Ag–Ag": 4.0}, "lowest_mixture_of_other_formulas": [{"formula": "Ag3PdF8", "space_group": "R-3m", "share_of_atoms": 0.6, "formation_energy_eV_per_atom": -1.413, "structure_is_by_analogy": true}, {"formula": "AgPdF6", "space_group": "P-1", "share_of_atoms": 0.4, "formation_energy_eV_per_atom": -1.416, "structure_is_from": "the Materials Project"}], "energy_above_that_mixture_meV_per_atom": 63}, "notes_on_the_results": {"notes": ["DFT reaches this structure both by itself and after a learned potential has taken the relaxation's first steps. No distortion of lower symmetry was looked for, except any that an order of spins or orbitals brings, so the crystal may be unstable against one.", "Through its 5 F, Ag shares an edge with 1 Pd, and corners with 3 Ag (Ag–F–Ag 109 to 158°) and 2 Pd. Through its 6 F, Pd shares edges with 2 Ag, and corners with 4 Ag.", "The magnetic order is undecided, since the lowest states are too close to rank with confidence.", "The band gap runs from the top of the valence bands at Γ in the majority spin to the bottom of the conduction bands at a point near k = (0.92, 0.38, −0.5) in the other. The least direct gap within one spin lies at a point near k = (0.03, 0.58, 0.44). Here k is in the reciprocal axes of the conventional cell.", "Where a spin is spread over several atoms, as here, the gap in r²SCAN was typically about half of HSE06's in our tests."]}, "run_times": {"relaxation_and_ground_state": ["The learned potential PET-MAD, first guess at the structure, which DFT may not use (20 atoms): 15 s on 4 vCPUs (AMD EPYC).", "r²SCAN single point, 3 runs (20 atoms): from 19 s (60 k-points, light settings) to 23 s (32 k-points, spin-polarised) on 4 vCPUs (AMD EPYC), summing to 63 s.", "r²SCAN single point, 21 runs (spin-polarised): from 7 s (20 atoms, 60 k-points, light settings) to 32 s (40 atoms, 48 k-points, light settings) on 16 vCPUs (AMD EPYC), summing to 6.8 min.", "r²SCAN relaxation, 5 runs (20 atoms, spin-polarised): from 11 s (36 k-points, 2 steps) to 58 s (60 k-points, 10 steps) on 16 vCPUs (AMD EPYC), summing to 2.4 min.", "r²SCAN single point with band energies, 3 runs (20 atoms, 128 k-points, spin-polarised): from 20 s (bands at 28 k-points) to 41 s (bands at 134 k-points) on 16 vCPUs (AMD EPYC), summing to 81 s.", "Together these used 2.9 vCPU-hours."]}}